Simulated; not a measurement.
{"series": "A free film of monoclinic (P2₁/c) HfO2 with (011) faces, 8 layers of cations thick, at its crystal's own lattice, with n × (H2O taken up) on each face of the cell", "what_changes": "the number n", "about": "These values are gathered from the members' own records, and the series may have further members that aren't given here. A pair of members is compared in the methods that have both. The methods disagree on it if two put it in opposite orders, each by more than any stated margin, and it's otherwise too close to tell if one is within that margin. Signs are counted likewise. A percentage is null where the mean size is within the margin. Agreement between methods doesn't show that they're right.", "quantities": [{"quantity": "the mean surface energy of its two faces, against free H2O at 0 K, in J/m²", "methods_and_checks": ["Single points, in VASP unless another code is named, on r²SCAN+rVV10 structures that the learned potential PET-MAD searched, at 0 K with static nuclei. One-shot HSE06 is HSE06's energy and levels on r²SCAN+rVV10's orbitals, without self-consistency. r²SCAN+rVV10's adsorption energies of water, with no vibrations, against 10 heats measured on oxides' powders: 39% off on average (our mark is 25%), and 10 are too large in size; the changes between them are 59% off (mark 50%), and 26 of 33 go the right way. This missed our marks. r²SCAN+rVV10's adsorption energies of water and ammonia, with no vibrations, against 6 from thermal desorption off single faces of TiO2 and MgO: 24% off on average (our mark is 25%), and 5 are too large in size; the changes between them are 40% off (mark 50%), and 6 of 6 go the right way. This met our marks. r²SCAN+rVV10's surface energies with water, against 7 measured on powders: 62% off on average (our mark is 25%), and 0 are too large in size; the changes between them are 92% off (mark 50%), and 13 of 17 go the right way. This missed our marks. A search with twice the effort, from another seed, found a lower form, by over 0.02 J/m², in 3 of 34 films with an ending or moved ions that keep their phase. The largest gain was 0.09 J/m², or 8% of their mean surface energy. The records give the forms so found, but a film with no such start may have missed as much."], "members": [{"member": "n = 1", "r²SCAN+rVV10": 0.926, "r²SCAN": 0.739, "PBEsol": 0.697, "LDA": 0.772, "one-shot HSE06": 0.653}, {"member": "n = 2", "r²SCAN+rVV10": 0.279, "r²SCAN": 0.153, "PBEsol": 0.159, "LDA": 0.077, "one-shot HSE06": 0.152}, {"member": "n = 3", "r²SCAN+rVV10": -0.183, "r²SCAN": -0.234, "PBEsol": -0.263, "LDA": -0.547, "one-shot HSE06": -0.135}, {"member": "n = 4", "note": "The first empty level of the film lies so near the vacuum's that it may be a state of the vacuum. Some of its molecules are on no cation, and its levels depend on how those are turned, so they aren't compared.", "r²SCAN+rVV10": -0.535, "r²SCAN": -0.539, "PBEsol": -0.607, "LDA": -1.026, "one-shot HSE06": -0.388}, {"member": "n = 5", "note": "Some of its molecules are on no cation, and its levels depend on how those are turned, so they aren't compared.", "r²SCAN+rVV10": -0.845, "r²SCAN": -0.805, "PBEsol": -0.901, "LDA": -1.452, "one-shot HSE06": -0.604}], "agreement": {"margin": 0.02, "all methods": {"on_each_member's_sign": {"agree": 5, "disagree": 0}, "on_each_pair's_order": {"agree": 10, "disagree": 0}}, "r²SCAN against r²SCAN+rVV10": {"on_each_member's_sign": {"agree": 5, "disagree": 0}, "on_each_pair's_order": {"agree": 10, "disagree": 0}, "mean_difference": -0.0656, "mean_absolute_difference_as_percent_of_the_mean_size": 14.7, "mean_absolute_difference_in_changes_between_members_as_percent_of_their_mean_size": 13.2}, "PBEsol against r²SCAN+rVV10": {"on_each_member's_sign": {"agree": 5, "disagree": 0}, "on_each_pair's_order": {"agree": 10, "disagree": 0}, "mean_difference": -0.111, "mean_absolute_difference_as_percent_of_the_mean_size": 20.1, "mean_absolute_difference_in_changes_between_members_as_percent_of_their_mean_size": 9.0}, "LDA against r²SCAN+rVV10": {"on_each_member's_sign": {"agree": 5, "disagree": 0}, "on_each_pair's_order": {"agree": 10, "disagree": 0}, "mean_difference": -0.364, "mean_absolute_difference_as_percent_of_the_mean_size": 65.7, "mean_absolute_difference_in_changes_between_members_as_percent_of_their_mean_size": 27.4}, "one-shot HSE06 against r²SCAN+rVV10": {"on_each_member's_sign": {"agree": 5, "disagree": 0}, "on_each_pair's_order": {"agree": 10, "disagree": 0}, "mean_difference": 0.0072, "mean_absolute_difference_as_percent_of_the_mean_size": 30.2, "mean_absolute_difference_in_changes_between_members_as_percent_of_their_mean_size": 29.9}}}, {"quantity": "the film's energy over the compound's usual crystal, against free H2O at 0 K, in meV per cation", "methods_and_checks": ["Single points, in VASP unless another code is named, on r²SCAN+rVV10 structures that the learned potential PET-MAD searched, at 0 K with static nuclei. One-shot HSE06 is HSE06's energy and levels on r²SCAN+rVV10's orbitals, without self-consistency. r²SCAN+rVV10's adsorption energies of water, with no vibrations, against 10 heats measured on oxides' powders: 39% off on average (our mark is 25%), and 10 are too large in size; the changes between them are 59% off (mark 50%), and 26 of 33 go the right way. This missed our marks. r²SCAN+rVV10's adsorption energies of water and ammonia, with no vibrations, against 6 from thermal desorption off single faces of TiO2 and MgO: 24% off on average (our mark is 25%), and 5 are too large in size; the changes between them are 40% off (mark 50%), and 6 of 6 go the right way. This met our marks. r²SCAN+rVV10's surface energies with water, against 7 measured on powders: 62% off on average (our mark is 25%), and 0 are too large in size; the changes between them are 92% off (mark 50%), and 13 of 17 go the right way. This missed our marks. A search with twice the effort, from another seed, found a lower form, by over 0.02 J/m², in 3 of 34 films with an ending or moved ions that keep their phase. The largest gain was 0.09 J/m², or 8% of their mean surface energy. The records give the forms so found, but a film with no such start may have missed as much."], "members": [{"member": "n = 1", "r²SCAN+rVV10": 269.4, "r²SCAN": 214.9, "PBEsol": 202.7, "LDA": 224.4, "one-shot HSE06": 189.8}, {"member": "n = 2", "r²SCAN+rVV10": 81.0, "r²SCAN": 44.5, "PBEsol": 46.2, "LDA": 22.3, "one-shot HSE06": 44.2}, {"member": "n = 3", "r²SCAN+rVV10": -53.2, "r²SCAN": -68.1, "PBEsol": -76.5, "LDA": -159.1, "one-shot HSE06": -39.1}, {"member": "n = 4", "note": "The first empty level of the film lies so near the vacuum's that it may be a state of the vacuum. Some of its molecules are on no cation, and its levels depend on how those are turned, so they aren't compared.", "r²SCAN+rVV10": -155.5, "r²SCAN": -156.6, "PBEsol": -176.4, "LDA": -298.4, "one-shot HSE06": -112.9}, {"member": "n = 5", "note": "Some of its molecules are on no cation, and its levels depend on how those are turned, so they aren't compared.", "r²SCAN+rVV10": -245.7, "r²SCAN": -234.1, "PBEsol": -262.0, "LDA": -422.2, "one-shot HSE06": -175.7}], "agreement": {"margin": 3.0, "all methods": {"on_each_member's_sign": {"agree": 5, "disagree": 0}, "on_each_pair's_order": {"agree": 10, "disagree": 0}}, "r²SCAN against r²SCAN+rVV10": {"on_each_member's_sign": {"agree": 5, "disagree": 0}, "on_each_pair's_order": {"agree": 10, "disagree": 0}, "mean_difference": -19.1, "mean_absolute_difference_as_percent_of_the_mean_size": 14.7, "mean_absolute_difference_in_changes_between_members_as_percent_of_their_mean_size": 13.2}, "PBEsol against r²SCAN+rVV10": {"on_each_member's_sign": {"agree": 5, "disagree": 0}, "on_each_pair's_order": {"agree": 10, "disagree": 0}, "mean_difference": -32.4, "mean_absolute_difference_as_percent_of_the_mean_size": 20.1, "mean_absolute_difference_in_changes_between_members_as_percent_of_their_mean_size": 9.1}, "LDA against r²SCAN+rVV10": {"on_each_member's_sign": {"agree": 5, "disagree": 0}, "on_each_pair's_order": {"agree": 10, "disagree": 0}, "mean_difference": -106.0, "mean_absolute_difference_as_percent_of_the_mean_size": 65.7, "mean_absolute_difference_in_changes_between_members_as_percent_of_their_mean_size": 27.4}, "one-shot HSE06 against r²SCAN+rVV10": {"on_each_member's_sign": {"agree": 5, "disagree": 0}, "on_each_pair's_order": {"agree": 10, "disagree": 0}, "mean_difference": 2.06, "mean_absolute_difference_as_percent_of_the_mean_size": 30.2, "mean_absolute_difference_in_changes_between_members_as_percent_of_their_mean_size": 29.9}}}, {"quantity": "the film's gap, in eV", "methods_and_checks": ["Single points, in VASP unless another code is named, on r²SCAN+rVV10 structures that the learned potential PET-MAD searched, at 0 K with static nuclei. One-shot HSE06 is HSE06's energy and levels on r²SCAN+rVV10's orbitals, without self-consistency. The crystals' ionisation energies in HSE06, one-shot or self-consistent, against 9 from photoemission on oxides and GaN: 7% off on average (our mark is 10%), and 3 are too large in size; the changes between them are 71% off (mark 50%), and 24 of 27 go the right way. This missed our marks. A search with twice the effort, from another seed, found a lower form, by over 0.02 J/m², in 3 of 34 films with an ending or moved ions that keep their phase. The largest gain was 0.09 J/m², or 8% of their mean surface energy. The records give the forms so found, but a film with no such start may have missed as much. With hydrogen on the faces, the levels depend on which of several nearly tied arrangements is lowest. In 33 of our first 94 watered films with several forms, those within 0.1 eV of each other differed by over 0.5 eV in the vacuum's step, and by up to 1.9 eV, or 30% of an ionisation energy. One-shot gaps are wider than self-consistent ones by 10% in TiO2, 32% in CeO2, and within 5% of them in our other compounds that had both."], "members": [{"member": "n = 1", "r²SCAN+rVV10": 4.69, "one-shot HSE06": 5.91}, {"member": "n = 2", "r²SCAN+rVV10": 4.69, "one-shot HSE06": 5.9}, {"member": "n = 3", "r²SCAN+rVV10": 4.72, "one-shot HSE06": 5.88}, {"member": "n = 4", "note": "The first empty level of the film lies so near the vacuum's that it may be a state of the vacuum. Some of its molecules are on no cation, and its levels depend on how those are turned, so they aren't compared."}, {"member": "n = 5", "note": "Some of its molecules are on no cation, and its levels depend on how those are turned, so they aren't compared."}], "agreement": {"margin": 0.05, "one-shot HSE06 against r²SCAN+rVV10": {"on_each_member's_sign": {"agree": 3, "disagree": 0}, "on_each_pair's_order": {"agree": 0, "disagree": 0, "too_close_to_tell": 3}, "mean_difference": 1.2, "mean_absolute_difference_as_percent_of_the_mean_size": 25.5, "mean_absolute_difference_in_changes_between_members_as_percent_of_their_mean_size": null}}}, {"quantity": "the crystal's ionisation energy through the film's faces, as their mean, in eV", "methods_and_checks": ["Single points, in VASP unless another code is named, on r²SCAN+rVV10 structures that the learned potential PET-MAD searched, at 0 K with static nuclei. One-shot HSE06 is HSE06's energy and levels on r²SCAN+rVV10's orbitals, without self-consistency. The crystals' ionisation energies in HSE06, one-shot or self-consistent, against 9 from photoemission on oxides and GaN: 7% off on average (our mark is 10%), and 3 are too large in size; the changes between them are 71% off (mark 50%), and 24 of 27 go the right way. This missed our marks. A search with twice the effort, from another seed, found a lower form, by over 0.02 J/m², in 3 of 34 films with an ending or moved ions that keep their phase. The largest gain was 0.09 J/m², or 8% of their mean surface energy. The records give the forms so found, but a film with no such start may have missed as much. With hydrogen on the faces, the levels depend on which of several nearly tied arrangements is lowest. In 33 of our first 94 watered films with several forms, those within 0.1 eV of each other differed by over 0.5 eV in the vacuum's step, and by up to 1.9 eV, or 30% of an ionisation energy. One-shot gaps are wider than self-consistent ones by 10% in TiO2, 32% in CeO2, and within 5% of them in our other compounds that had both."], "members": [{"member": "n = 1", "r²SCAN+rVV10": 6.21, "one-shot HSE06": 6.95}, {"member": "n = 2", "r²SCAN+rVV10": 6.78, "one-shot HSE06": 7.52}, {"member": "n = 3", "r²SCAN+rVV10": 5.89, "one-shot HSE06": 6.63}, {"member": "n = 4", "note": "The first empty level of the film lies so near the vacuum's that it may be a state of the vacuum. Some of its molecules are on no cation, and its levels depend on how those are turned, so they aren't compared."}, {"member": "n = 5", "note": "Some of its molecules are on no cation, and its levels depend on how those are turned, so they aren't compared."}], "agreement": {"margin": 0.05, "one-shot HSE06 against r²SCAN+rVV10": {"on_each_member's_sign": {"agree": 3, "disagree": 0}, "on_each_pair's_order": {"agree": 3, "disagree": 0}, "mean_difference": 0.74, "mean_absolute_difference_as_percent_of_the_mean_size": 11.8, "mean_absolute_difference_in_changes_between_members_as_percent_of_their_mean_size": 0.0}}}, {"quantity": "the energy of the change from the bare film, against free H2O at 0 K, in eV for each (H2O taken up)", "methods_and_checks": ["Single points, in VASP unless another code is named, on r²SCAN+rVV10 structures that the learned potential PET-MAD searched, at 0 K with static nuclei. One-shot HSE06 is HSE06's energy and levels on r²SCAN+rVV10's orbitals, without self-consistency. r²SCAN+rVV10's adsorption energies of water, with no vibrations, against 10 heats measured on oxides' powders: 39% off on average (our mark is 25%), and 10 are too large in size; the changes between them are 59% off (mark 50%), and 26 of 33 go the right way. This missed our marks. r²SCAN+rVV10's adsorption energies of water and ammonia, with no vibrations, against 6 from thermal desorption off single faces of TiO2 and MgO: 24% off on average (our mark is 25%), and 5 are too large in size; the changes between them are 40% off (mark 50%), and 6 of 6 go the right way. This met our marks. r²SCAN+rVV10's surface energies with water, against 7 measured on powders: 62% off on average (our mark is 25%), and 0 are too large in size; the changes between them are 92% off (mark 50%), and 13 of 17 go the right way. This missed our marks. A search with twice the effort, from another seed, found a lower form, by over 0.02 J/m², in 3 of 34 films with an ending or moved ions that keep their phase. The largest gain was 0.09 J/m², or 8% of their mean surface energy. The records give the forms so found, but a film with no such start may have missed as much."], "members": [{"member": "n = 1", "r²SCAN+rVV10": -2.46, "r²SCAN": -2.357, "PBEsol": -2.181, "LDA": -2.468, "one-shot HSE06": -2.237}, {"member": "n = 2", "r²SCAN+rVV10": -1.983, "r²SCAN": -1.86, "PBEsol": -1.716, "LDA": -2.042, "one-shot HSE06": -1.701}, {"member": "n = 3", "r²SCAN+rVV10": -1.68, "r²SCAN": -1.54, "PBEsol": -1.471, "LDA": -1.845, "one-shot HSE06": -1.356}, {"member": "n = 4", "note": "The first empty level of the film lies so near the vacuum's that it may be a state of the vacuum. Some of its molecules are on no cation, and its levels depend on how those are turned, so they aren't compared.", "r²SCAN+rVV10": -1.465, "r²SCAN": -1.332, "PBEsol": -1.303, "LDA": -1.663, "one-shot HSE06": -1.165}, {"member": "n = 5", "note": "Some of its molecules are on no cation, and its levels depend on how those are turned, so they aren't compared.", "r²SCAN+rVV10": -1.316, "r²SCAN": -1.19, "PBEsol": -1.18, "LDA": -1.528, "one-shot HSE06": -1.032}], "agreement": {"margin": 0.03, "all methods": {"on_each_member's_sign": {"agree": 5, "disagree": 0}, "on_each_pair's_order": {"agree": 10, "disagree": 0}}, "r²SCAN against r²SCAN+rVV10": {"on_each_member's_sign": {"agree": 5, "disagree": 0}, "on_each_pair's_order": {"agree": 10, "disagree": 0}, "mean_difference": 0.125, "mean_absolute_difference_as_percent_of_the_mean_size": 7.0, "mean_absolute_difference_in_changes_between_members_as_percent_of_their_mean_size": 3.0}, "PBEsol against r²SCAN+rVV10": {"on_each_member's_sign": {"agree": 5, "disagree": 0}, "on_each_pair's_order": {"agree": 10, "disagree": 0}, "mean_difference": 0.211, "mean_absolute_difference_as_percent_of_the_mean_size": 11.8, "mean_absolute_difference_in_changes_between_members_as_percent_of_their_mean_size": 13.9}, "LDA against r²SCAN+rVV10": {"on_each_member's_sign": {"agree": 5, "disagree": 0}, "on_each_pair's_order": {"agree": 10, "disagree": 0}, "mean_difference": -0.128, "mean_absolute_difference_as_percent_of_the_mean_size": 7.2, "mean_absolute_difference_in_changes_between_members_as_percent_of_their_mean_size": 19.5}, "one-shot HSE06 against r²SCAN+rVV10": {"on_each_member's_sign": {"agree": 5, "disagree": 0}, "on_each_pair's_order": {"agree": 10, "disagree": 0}, "mean_difference": 0.283, "mean_absolute_difference_as_percent_of_the_mean_size": 15.9, "mean_absolute_difference_in_changes_between_members_as_percent_of_their_mean_size": 7.8}}}, {"quantity": "the mean surface stress, in N/m", "methods_and_checks": ["Single points, in VASP unless another code is named, on r²SCAN+rVV10 structures that the learned potential PET-MAD searched, at 0 K with static nuclei. One-shot HSE06 is HSE06's energy and levels on r²SCAN+rVV10's orbitals, without self-consistency. It hasn't been checked against measurements. A search with twice the effort, from another seed, found a lower form, by over 0.02 J/m², in 3 of 34 films with an ending or moved ions that keep their phase. The largest gain was 0.09 J/m², or 8% of their mean surface energy. The records give the forms so found, but a film with no such start may have missed as much."], "members": [{"member": "n = 1", "r²SCAN+rVV10": 0.06}, {"member": "n = 2", "r²SCAN+rVV10": -0.69}, {"member": "n = 3", "r²SCAN+rVV10": 0.04}, {"member": "n = 4", "note": "The first empty level of the film lies so near the vacuum's that it may be a state of the vacuum. Some of its molecules are on no cation, and its levels depend on how those are turned, so they aren't compared.", "r²SCAN+rVV10": 0.09}, {"member": "n = 5", "note": "Some of its molecules are on no cation, and its levels depend on how those are turned, so they aren't compared.", "r²SCAN+rVV10": -0.22}]}]}